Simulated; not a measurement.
{"formula": "BaNi9P5", "space_group": "P6_3/mmc", "property": "plasma frequency and Fermi velocity", "method": {"name": "r²SCAN", "program": "The DFT code and BoltzTraP2 26.3.1", "known_error": "In our tests on 28 metals, its plasma frequencies missed the measured ones by 13% in the median and were mostly too high, most of all in the magnets Fe and FeSn, at 1.7 and 2.6 times the measured."}, "notes": ["BoltzTraP2 interpolated the bands from 5400 irreducible k-points. The sums over the Fermi surface are at 300 K, without spin–orbit coupling. The plasma frequency is Drude's, unscreened. All electrons are taken to have one mean free path λ, which isn't calculated. Correlations that make electrons heavier are left out."], "structure": {"cell": {"a": 6.469, "c": 10.806}, "sites": [["Ba", "2a", 0, 0, 0], ["Ni", "6h", 0.2033, 0.4066, 0.25], ["Ni", "12k", 0.4643, 0.9286, 0.6077], ["P", "4f", "1/3", "2/3", 0.0609], ["P", "6h", 0.8245, 0.649, 0.25]], "relaxed_in": "r²SCAN", "starting_structure": "a calculated one from the Materials Project"}, "values": {"plasma_frequency_eV": 2.39, "rms_fermi_velocity_1e5_m_per_s": 2.29, "resistivity_times_mean_free_path_1e-16_ohm_m2": 20.9, "lowest_plasma_frequency_eV": 1.66, "highest_plasma_frequency_eV": 2.68, "resistivity_times_mean_free_path_along_best_axis_1e-16_ohm_m2": 17.4, "resistivity_times_mean_free_path_along_worst_axis_1e-16_ohm_m2": 35.5}, "ground_state": {"method": "r²SCAN", "program": "dft", "energy_above_hull_meV_per_atom": 0, "magnetic_order": "none"}, "notes_on_the_results": {"notes": ["The plasma frequency is 2.68 eV in the ab plane and 1.66 along c, with a root mean square of 2.39. On their own k-mesh, these sums have 0.54 states per eV and atom at the Fermi level.", "The resistivity times λ is 17.4 × 10⁻¹⁶ Ω m² in the ab plane and 35.5 along c, with a harmonic mean of 20.9."]}, "run_times": {"this_property": ["r²SCAN single point with band energies, 29 runs (30 atoms, 144 k-points): from 19 s (bands at 24 k-points) to 2.0 min (bands at 320 k-points) on 16 vCPUs (AMD EPYC), summing to 40 min.", "BoltzTraP2, band interpolation and Boltzmann transport, 6 runs (30 atoms): from 3 s (12 bands, 24 irreducible k-points) to 61 s (14 bands, 2,002 irreducible k-points) on 4 vCPUs, summing to 87 s.", "BoltzTraP2, band interpolation and Boltzmann transport (30 atoms, 14 bands, 5,400 irreducible k-points): 3.5 min on 32 vCPUs (AMD EPYC).", "Together these used 13 vCPU-hours."]}}